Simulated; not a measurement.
{"formula": "BeSiN2", "space_group": "Pna2_1", "property": "relaxed structure and ground state", "method": {"name": "B3LYP", "program": "dft", "in_general": "The crystal is relaxed with density functional theory in a plane-wave PAW code, using B3LYP, a hybrid functional that was fitted to molecules, with a fifth of exact exchange, with spin. DFT starts from a learned potential's guess (PET-MAD or PET-OMat) where that lies near the starting structure, and from the starting structure too where the guess goes far. A few collinear magnetic orders are tried wherever a moment survives, and the relaxation keeps the starting symmetry unless such an order lowers it. All this is at 0 K, for perfectly ordered crystals, without zero-point energy, spin–orbit coupling, a Hubbard U or long-range dispersion forces. Here r²SCAN relaxes each crystal first and searches its magnetic orders. B3LYP then relaxes it again on a coarser k-mesh, and its energy is corrected to the usual mesh by the change that r²SCAN shows between the two. In HSE06, where we tested it, that leaves an error of about 2 meV per atom in an insulator, and up to 20 in a metal. Where both functionals give a crystal no moments and a gap of over 0.15 eV, and r²SCAN shows that the coarser mesh displaces its structure, that is corrected in the same way."}, "values": {"volume_Å3_per_atom": 8.42, "density_g_per_cm3": 3.21, "formation_energy_eV_per_atom": -1.31, "band_gap_eV": 7.19, "least_direct_gap_eV": 7.35, "magnetic_order": "none"}, "structure": {"cell": {"a": 4.987, "b": 5.761, "c": 4.689}, "sites": [["Be", "4a", 0.083, 0.1254, 0], ["Si", "4a", 0.0851, 0.625, -0.0003], ["N", "4a", 0.0851, 0.1285, 0.38], ["N", "4a", 0.0786, 0.6217, 0.3736]], "relaxed_in": "B3LYP", "starting_structure": "a measured one from the Crystallography Open Database", "before_relaxation": {"space_group": "Pna2_1", "cell": {"a": 4.977, "b": 5.747, "c": 4.674}, "sites": [["Be", "4a", 0.083, 0.125, 0], ["Si", "4a", 0.083, 0.625, 0], ["N", "4a", 0.083, 0.125, 0.376], ["N", "4a", 0.083, 0.625, 0.376]]}}, "measured": ["Measured at an unlisted temperature: a = 4.977 Å, b = 5.747 Å and c = 4.674 Å (Eckerlin, Zeitschrift für anorganische und allgemeine Chemie 353, 225, 1967; COD 1535904). The relaxed volume is 0.8% larger. In the measured cell, the relaxed fractional coordinates put every atom within 0.04 Å of its measured place."], "notes_on_the_results": {"notes": ["Relaxed BeSiN₂: space group Pna2_1, 16 atoms in the primitive cell, 8.42 Å³ per atom, 3.21 g/cm³", "Neighbours: Be has 4 N (1 at 1.77, 2 at 1.78 and 1 at 1.79 Å) [BeN₄ tetrahedron]. Si has 4 N (2 at 1.74 and 2 at 1.75 Å) [SiN₄ tetrahedron]. N1 has 2 Si at 1.74 and 1.75 Å and 2 Be at 1.78 Å. N2 has 2 Si at 1.74 and 1.75 Å and 2 Be at 1.77 and 1.79 Å. The shortest Be–Si distance is 2.87 Å, Be–Be 2.88 Å and Si–Si 2.88 Å.", "Formation energy: −1.310 eV per atom, from hcp Be (space group P6_3/mmc), Si (space group Fd-3m) and N₂ molecules.", "Magnetism: no moments.", "r²SCAN had relaxed the crystal to 8.33 Å³ per atom.", "Band gap (B3LYP): 7.19 eV, indirect, from Γ to a point near k = (0, 0.35, 0). The least direct gap is 7.35 eV, at a point near k = (0, 0.28, 0). On this structure r²SCAN's gap is 5.81 eV, and its least direct gap is 5.97 eV. Here k is in the reciprocal axes of the conventional cell."]}, "run_times": {"this_calculation": ["r²SCAN single point, 4 runs (16 atoms): from 6 s (72 k-points, spin-polarised) to 22 s (300 k-points) on 4 vCPUs (AMD EPYC), summing to 44 s.", "r²SCAN relaxation (16 atoms, 72 k-points, 5 steps): 6 s on 4 vCPUs (AMD EPYC).", "B3LYP relaxation (16 atoms, 36 k-points, 5 steps): 11 s on 16 vCPUs (AMD EPYC).", "r²SCAN single point with band energies, 3 runs (16 atoms, 72 k-points): from 10 s (bands at 7 k-points) to 33 s (bands at 95 k-points) on 4 vCPUs (AMD EPYC), summing to 58 s.", "B3LYP single point with band energies (16 atoms, 54 k-points, bands at 3 k-points): 13 s on 16 vCPUs (AMD EPYC).", "Together these used 14 vCPU-minutes."]}}